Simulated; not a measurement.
{"formula": "Na3LaSc2Se6", "space_group": "C2/m", "property": "refractive index and optical absorption", "method": {"name": "r²SCAN+rVV10 by independent particles, moved to HSE06's gap, without excitons, local fields, phonons or spin–orbit coupling", "program": "dft", "known_error": "In our tests on 54 crystals with direct gaps over 1.2 eV, it missed the refractive index measured below the gap by 3% on average, while Abbe numbers were about a quarter too high, and absorption near the edge was often only half the measured."}, "notes": ["r²SCAN+rVV10 misplaces the f levels of La, so the transitions from or to them are unreliable.", "The onsets share the error of HSE06's gap. In our tests on 150 semiconductors to which it gave 1 to 4 eV, HSE06 missed the measured gap by 0.3 eV on average, and was up to about 1 eV too narrow in ionic ones.", "Coordinates of k are in the reciprocal axes of the conventional cell.", "The remaining notes are on the crystal's structure and ground state.", "The gap in r²SCAN+rVV10 is typically 20 to 30% too narrow, by our tests."], "caution": "Some of these results are doubtful; see the notes after them.", "structure": {"cell": {"a": 7.034, "b": 12.199, "c": 7.246, "beta": 109.11}, "sites": [["Na", "2a", 0, 0, 0], ["Na", "4g", 0, 0.3382, 0], ["La", "2d", 0, 0.5, 0.5], ["Sc", "4h", 0, 0.1677, 0.5], ["Se", "4i", 0.2188, 0, 0.7277], ["Se", "8j", 0.2448, 0.1788, 0.2729]], "relaxed_in": "r²SCAN+rVV10", "starting_structure": "a calculated one from the Alexandria database"}, "values": {"refractive_index_at_long_wavelengths": 2.44, "electronic_permittivity": 5.97, "refractive_index_at_589_nm": 2.65, "refractive_index_at_589_nm_by_polarisation": {"perpendicular to the ab plane": 2.49, "along b": 2.72, "along a": 2.73}, "birefringence_at_long_wavelengths": 0.165, "birefringence_at_589_nm": 0.24, "abbe_number": null, "onset_of_direct_absorption_at_1_per_μm_eV": 3.14, "onset_above_band_gap_eV": 0.69, "onset_of_direct_absorption_at_10_per_μm_eV": 3.27, "direct_absorption_at_589_nm_per_μm": 0, "efficiency_of_an_ideal_solar_cell_0.5_μm_thick_by_direct_absorption_percent": 2.9}, "ground_state": {"method": "r²SCAN+rVV10", "program": "dft", "energy_above_hull_meV_per_atom": 24, "magnetic_order": "none"}, "notes_on_the_results": {"notes": ["Every transition is moved up by 0.58 eV, which makes the least direct gap 2.90 eV, as in HSE06. The band gap in HSE06 is 2.45 eV, and without phonons nothing is absorbed between the two.", "The transition across r²SCAN+rVV10's least direct gap, at a point near k = (0, 0.77, 0), is weak: its Kane energy 2|p|²/m is 0.02 eV, as a mean over polarisations. The first transition at that point whose mean Kane energy is 1 eV or more lies 0.65 eV higher.", "Some polarisation reaches 1 per μm at 3.05 eV, and at 3.18 eV all of them do, a spread of 0.13 eV. The first polarisation lies at 30° from a and the last along b, 90° apart.", "Up to 10 eV, the mean ε₂, smoothed by 0.1 eV, has peaks of 9.8 at 3.6 eV, 7.9 at 5.4 eV and 6.5 at 7.1 eV.", "The mean index rises by 0.2017 from 656 to 486 nm, for an Abbe number of 8.2, which doesn't count, since with phonons the crystal would absorb some of that light across its indirect gap.", "Sunlight (AM1.5G) offers 6.8 mA/cm² above the band gap of 2.45 eV, of which a film 500 nm thick on a mirror, with no reflection at its front, absorbs 1.5 by direct transitions. With only the radiative loss of a perfect absorber with that gap, a film's efficiency would be 2.9%. With so indirect a gap a real film also absorbs with a phonon's help, as silicon does, and could be far more efficient.", "Spin–orbit coupling, which is left out, narrows the band gap by 0.14 eV, but hardly changes the least direct one."]}, "run_times": {"this_property": ["HSE06 single point with band energies (12 atoms, 36 k-points, bands at 4 k-points): 51 s on 16 vCPUs (Intel Xeon).", "r²SCAN+rVV10 single point with independent-particle optics (12 atoms, 4×4×4 k-mesh, 155 bands, k·p interpolation between the k-points): 2.4 min on 4 vCPUs (Intel Xeon).", "r²SCAN+rVV10 single point with independent-particle optics (12 atoms, 4×4×4 k-mesh, 1 k-point for the optics, 44 empty bands): 57 s on 4 vCPUs (Intel Xeon).", "Together these used 27 vCPU-minutes."]}}